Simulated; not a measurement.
{"formula": "HfAs2O7", "space_group": "P2_1/c", "property": "point defect", "of": {"defect": "O vacancy", "site": ["O", "4e", 0.4621, 0.0665, 0.3649]}, "method": {"name": "r²SCAN supercell at one k-point, searched from several starting structures in PBEsol, corrected for its size, and set against HSE06's band edges", "program": "VASP 6.6.1, with our DFT code for the band edges and the permittivity, and pydefect 0.10.1 for the correction", "known_error": "Seven anion vacancies' levels were 0.6 eV from measured ones on average; formation energies were 0.5 eV off for Schottky and Frenkel pairs, nearly all in halides, and a like calculation of neutral oxygen vacancies was 0.8 eV off."}, "notes": ["The remaining notes are on the crystal's structure and ground state.", "The gap in r²SCAN is typically 20 to 30% too narrow, by our tests."], "caution": "Some of these results are doubtful; see the notes after them.", "values": {"host_band_gap_eV": 6.24, "stable_charges": [2, 0], "further_charges_may_be_stable": true, "transition_levels": [{"charges": "+2/0", "above_valence_band_eV": 2.08, "below_conduction_band_eV": 4.16}], "formation_energy_with_fermi_level_at_valence_band_top_eV": {"+2": -3.06, "+1": -0.67, "0": 1.1}, "formation_energy_with_fermi_level_in_mid_gap_eV": 1.1, "growth_for_these_energies": {"favours_the_defect": "most", "chemical_potentials_from_elements_at_0_K_eV": {"O": -1.41}, "in_equilibrium_with": ["solid Hf₂O(AsO₄)₂ (structure by analogy)", "solid As₂O₃ from the Materials Project"]}, "opposite_growth": {"chemical_potentials_from_elements_at_0_K_eV": {"O": -1.1}, "in_equilibrium_with": ["O₂ gas at 1000 K and 1 bar"], "adds_to_formation_energy_eV": 0.31}, "capture_of_a_carrier": {"charge_before": 2, "captures": "electron", "zero_phonon_line_eV": 3.85, "relaxation_energy_eV": 2.7, "mean_phonon_energy_meV": 39, "huang_rhys_factor": null, "classical_barrier_to_nonradiative_capture_eV": 0.12, "emission_peak_if_radiative_eV": 1.15, "emission_width_at_300_K_eV": 0.96}}, "structure": {"cell": {"a": 5.423, "b": 13.27, "c": 10.186, "beta": 121.48}, "sites": [["Hf", "4e", 0.1314, 0.1531, 0.345], ["As", "4e", 0.2828, 0.6865, 0.5653], ["As", "4e", 0.3901, 0.0204, 0.69], ["O", "4e", 0.0191, 0.6768, 0.3828], ["O", "4e", 0.1395, 0.5282, 0.2186], ["O", "4e", 0.1822, 0.7457, 0.1666], ["O", "4e", 0.2676, 0.1197, 0.5729], ["O", "4e", 0.3294, 0.5623, 0.6314], ["O", "4e", 0.4036, 0.2233, 0.9112], ["O", "4e", 0.4621, 0.0665, 0.3649]], "relaxed_in": "r²SCAN", "starting_structure": "a guess, made by putting other elements into another crystal's structure, and relaxing or resizing it with learned potentials"}, "ground_state": {"method": "r²SCAN", "program": "our DFT code", "energy_above_hull_meV_per_atom": 0, "magnetic_order": "none"}, "notes_on_the_results": {"notes": ["Charges from +2 to 0 were calculated, in a supercell of 80 atoms whose images lie 10.2 Å apart. There, at one mean-value k-point, away from Γ, VASP relaxed ten defect structures with PBEsol, and then, with r²SCAN, the best at each charge that the defect held. A relaxation stops, often at its first step in the second functional, once it is predicted to gain under 4 meV more in the first or 8 meV in the second, and that gain is counted. One that runs out of steps may have up to 50 meV left. The size correction (after Kumagai and Oba) uses a static permittivity of 8.0 to 8.5 by axis. Of three sites it is on the one that is lowest at a charge of +2, by 0.11 and 1.12 eV in PBEsol. Its other charges were started only there, and on another site its levels may differ. Of the seven sites that O has, only three were calculated.", "Aligned by the mean electrostatic potential, HSE06's valence-band top lies 0.82 eV below r²SCAN's, and its conduction-band bottom 0.47 eV above r²SCAN's, whose gap is 4.95 eV with the supercell's settings. These values leave out spin–orbit coupling, which hardly changes the ground state's gap. Unless it is said below, a deep level stays put while those edges move, so its depth changes by that edge's shift.", "The level (+2/0) takes more than one electron at once (negative U), and there the charge +1 lies 0.31 eV higher.", "At a charge of +2, one As atom nearby moves 1.2 Å away from the site, and then has 4 O at 1.64 to 1.85 Å. At a charge of 0, its nearest As (at first 1.66 Å away) moves about 0.4 Å inwards.", "At a charge of +2 the defect can capture an electron from the conduction-band bottom, which frees 3.85 eV. The atoms then move, by 13.1 amu^½ Å in mass-weighted distance, and give 2.70 eV to phonons, so the emission peaks at 1.15 eV. Of that relaxation, 0.23 eV is the correction for the cell's size, mostly for the ions' polarisation beyond it. The motion and its forces are only those within the cell. By the forces that set off that motion, the phonons' mean energy is 39 meV, and so the Huang–Rhys factor is 69. That makes the band 0.76 eV wide at half its height in the cold, and 0.96 eV at 300 K. The two states' parabolas cross 0.12 eV up, which is the classical barrier to capture without light. Any error in HSE06's gap passes into these energies. This capture is at the level (+2/+1), 2.39 eV above the valence-band top and 3.85 eV below the conduction-band bottom. That isn't among the levels above, since the state at a charge of +1 misses being stable by 0.31 eV where it comes nearest. In that state, with one unpaired electron and 80% of the atoms' spin on two O and one As, its nearest As (at first 1.66 Å away) moves about 0.05 Å inwards. Stiff modes rule the phonons' mean energy, and far softer ones the atoms' motion, so that Huang–Rhys factor can't be trusted. The electron is taken from its band's edge, though by this method it first traps itself in this crystal, by 1.25 eV, which would lower the zero-phonon line by as much. In our tests in GaN, this method's emission peaks were 0.15 to 0.9 eV too low.", "No run was made at a negative charge, since the search stops where PBEsol shows no level of the defect's own for more electrons, so such a state isn't ruled out.", "O₂ is taken as no richer than at 1000 K and 1 bar, and all else is at 0 K. With the Fermi level less than 1.53 eV above the valence-band top its energy is below zero, so it would form until it had pushed the Fermi level back.", "Only the nearest neighbours are listed, so longer bonds may be left out. HSE06 often makes so wide a gap too narrow, by a few tenths of an eV or, in the widest, by over 2 eV, so levels may lie further from one edge or both than is given, and one just inside the true gap may be missed. The edges' error also passes into the formation energies of charged states, and of those with a shallow or localised carrier."]}, "run_times": {"this_property": ["Our DFT code, r²SCAN single point (40 atoms, 24 k-points): 13 s on 16 vCPUs (AMD EPYC).", "Our DFT code, HSE06 single point (40 atoms, 12 k-points): 2.5 min on 32 vCPUs (AMD EPYC).", "Our DFT code, r²SCAN single point with band energies (40 atoms, 40 k-points, bands at 4 k-points): 18 s on 16 vCPUs (AMD EPYC).", "Our DFT code, r²SCAN DFPT Γ-point phonons, permittivity and Born charges with their ground state (40 atoms, 24 k-points, further k-points of its own for the field's response): 3.9 min on 16 vCPUs (AMD EPYC).", "pydefect, finite-size charge corrections, 10 runs: 2 to 3 s each on 4 vCPUs, summing to 23 s.", "Its runs, timed or not, include those on the perfect crystal, and any on an element, but not those behind its hull of competing phases."]}}